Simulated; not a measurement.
{"series": "NH₂ on the dangling bonds in a stack of SiO₂ on strained Si₀.₅Ge₀.₅(001)", "what_changes": "the site", "about": "These values are gathered from the members' own records, and the series may have further members that aren't given here. A pair of members is compared in the methods that have both. The methods disagree on it if two put it in opposite orders, each by more than any stated margin, and it's otherwise too close to tell if one is within that margin. Signs are counted likewise. A percentage is null where the mean size is within the margin. Agreement between methods doesn't show that they're right.", "quantities": [{"quantity": "the binding energy against the free atoms or radicals, in eV, with the Fermi level at mid-gap in Si₀.₅Ge₀.₅", "methods_and_checks": ["Plane-wave PAW DFT, with waves that fade out about a cutoff of 510 eV and end at 561, the one k-point (¼, ¼, ¼) and 0.01 eV of Gaussian smearing. The meta-GGA r²SCAN and the screened hybrid HSE06 each relaxed all the atoms, at a fixed lattice. The learned potential PET-MAD proposed the forms. Each defect is in its lowest held charge, and a group such as OH is whole unless a note says otherwise. A layer's band edges are calculated apart, in the same functional on a k-mesh, and lined up by the potential at its inner atoms. They are the bulk material's, and lack a thin layer's confinement, though a monolayer's are those of the lone sheet. A crystal's have r²SCAN's shift from spin–orbit coupling, which nothing else has, and a glass's lie in the tails of its bands. Against 10 measured activation energies of H₂'s reaction with dangling bonds and of the H's loss, with zero-point terms, HSE06 was 0.35 eV off on average (16% of their size). That missed our marks, but beat predicting no change between like cases. The others' mean misses were: HISS 0.36 eV (17%), r²SCAN 0.39 eV (18%). At the Si and Ge of a channel, its barriers counted from H₂ in the gas were on average 0.33 eV too low (21%), and its energies to free an H atom 0.48 eV too high (18%). Some of the measured barriers count from H₂ dissolved in the oxide, which could move that first error by 0.1 eV (6%) either way. Those are all in Si, SiGe, SiC or SiO₂, and no other material's, passivant's or step's energy was checked. r²SCAN's anharmonic X–H stretches were on average 2.6% from 12 measured ones, some of them on free surfaces. That failed our check, as it did no better between like cases than predicting no change. Against 10 measured levels of dangling bonds at Si and SiC under SiO₂, HSE06 was 0.58 eV off on average (28% of the gap). That failed our check, as it did no better between like cases than predicting no change. On Si its +1/0 levels were on average 0.31 eV too low (28%), and its 0/−1 levels 0.13 eV too high (12%). On SiC those of a C adatom over a second-layer C, which may not be the measured centre, were 2.01 eV too high (62%). Against 46 measured levels of main-group defects in bulk crystals, placed in the middle of such stacks' channels, HSE06 gave a value for 43, and was 0.13 eV off on average (7% of the gap). That missed our marks, but beat predicting no change between like cases. Against 24 measured levels of transition metals placed likewise, HSE06 was 0.18 eV off on average (13% of the gap). That passed our check. Against 9 measured levels in insulators, which are less surely assigned, HSE06 gave a value for 7, and was 0.54 eV off on average (8% of the insulator's calculated gap), mostly too low. That missed our marks, but beat predicting no change between like cases. Against 36 measured valence offsets at insulators, HSE06 was 0.73 eV off on average (36% of their size), mostly too low. That missed our marks, but beat predicting no change between like cases. HSE06's isotropic hyperfine couplings were a median of 22% from 9 measured ones. That missed our marks, but beat predicting no change between like cases. For SiO₂ on strained Si₀.₅Ge₀.₅(001), the HSE06 barrier for electrons from Si₀.₅Ge₀.₅ into amorphous SiO₂, as a mean over its interfaces, is 0.70 eV (23%) under one laboratory's measurement. On SiO₂ on strained Si₀.₅Ge₀.₅(001): The disorder of so small a cell leaves a built-in field of about 0.5 V/nm in the film, in HSE06, which shifts its levels with depth."], "members": [{"member": "a dangling bond on Si, backed by one Ge, one O and one Si, at H111, 0.7 Å into the Si₀.₅Ge₀.₅ from interface 2, strained Si₀.₅Ge₀.₅(001) under SiO₂", "note": "The stack was built round an H atom at this site, so a larger passivant may have less room than one that was there as the insulator grew.", "HSE06": 3.02, "HISS": 3.08, "r²SCAN": 3.14}, {"member": "a dangling bond on Si, backed by three O, at H113, 3.2 Å into the amorphous SiO₂ from interface 2, strained Si₀.₅Ge₀.₅(001) under SiO₂", "note": "The stack was built round an H atom at this site, so a larger passivant may have less room than one that was there as the insulator grew.", "HSE06": 4.98, "HISS": 5.09, "r²SCAN": 4.94}, {"member": "a dangling bond on Si, backed by two Si and one Ge (a centre of the Pb family), at H106, 0.9 Å into the Si₀.₅Ge₀.₅ from interface 1, strained Si₀.₅Ge₀.₅(001) under SiO₂", "note": "At mid-gap HSE06 has the charge −1 when bare, and 0 with the passivant. The stack was built round an H atom at this site, so a larger passivant may have less room than one that was there as the insulator grew.", "HSE06": 3.62, "HISS": 3.79, "r²SCAN": 3.59}, {"member": "a dangling bond on Si, backed by two Si and one Ge, at H110, 0.8 Å into the Si₀.₅Ge₀.₅ from interface 2, strained Si₀.₅Ge₀.₅(001) under SiO₂", "note": "The stack was built round an H atom at this site, so a larger passivant may have less room than one that was there as the insulator grew.", "HSE06": 3.43, "HISS": 3.52, "r²SCAN": 3.48}], "agreement": {"margin": 0.05, "all methods": {"on_each_member's_sign": {"agree": 4, "disagree": 0}, "on_each_pair's_order": {"agree": 6, "disagree": 0}}, "HISS against HSE06": {"on_each_member's_sign": {"agree": 4, "disagree": 0}, "on_each_pair's_order": {"agree": 6, "disagree": 0}, "mean_difference": 0.107, "mean_absolute_difference_as_percent_of_the_mean_size": 2.9, "mean_absolute_difference_in_changes_between_members_as_percent_of_their_mean_size": 5.8}, "r²SCAN against HSE06": {"on_each_member's_sign": {"agree": 4, "disagree": 0}, "on_each_pair's_order": {"agree": 6, "disagree": 0}, "mean_difference": 0.025, "mean_absolute_difference_as_percent_of_the_mean_size": 1.6, "mean_absolute_difference_in_changes_between_members_as_percent_of_their_mean_size": 9.2}}}, {"quantity": "the energy that passivation takes up, in eV, with atoms exchanged with their elements and the Fermi level at mid-gap in Si₀.₅Ge₀.₅", "methods_and_checks": ["Plane-wave PAW DFT, with waves that fade out about a cutoff of 510 eV and end at 561, the one k-point (¼, ¼, ¼) and 0.01 eV of Gaussian smearing. The meta-GGA r²SCAN and the screened hybrid HSE06 each relaxed all the atoms, at a fixed lattice. The learned potential PET-MAD proposed the forms. Each defect is in its lowest held charge, and a group such as OH is whole unless a note says otherwise. A layer's band edges are calculated apart, in the same functional on a k-mesh, and lined up by the potential at its inner atoms. They are the bulk material's, and lack a thin layer's confinement, though a monolayer's are those of the lone sheet. A crystal's have r²SCAN's shift from spin–orbit coupling, which nothing else has, and a glass's lie in the tails of its bands. Against 10 measured activation energies of H₂'s reaction with dangling bonds and of the H's loss, with zero-point terms, HSE06 was 0.35 eV off on average (16% of their size). That missed our marks, but beat predicting no change between like cases. The others' mean misses were: HISS 0.36 eV (17%), r²SCAN 0.39 eV (18%). At the Si and Ge of a channel, its barriers counted from H₂ in the gas were on average 0.33 eV too low (21%), and its energies to free an H atom 0.48 eV too high (18%). Some of the measured barriers count from H₂ dissolved in the oxide, which could move that first error by 0.1 eV (6%) either way. Those are all in Si, SiGe, SiC or SiO₂, and no other material's, passivant's or step's energy was checked. r²SCAN's anharmonic X–H stretches were on average 2.6% from 12 measured ones, some of them on free surfaces. That failed our check, as it did no better between like cases than predicting no change. Against 10 measured levels of dangling bonds at Si and SiC under SiO₂, HSE06 was 0.58 eV off on average (28% of the gap). That failed our check, as it did no better between like cases than predicting no change. On Si its +1/0 levels were on average 0.31 eV too low (28%), and its 0/−1 levels 0.13 eV too high (12%). On SiC those of a C adatom over a second-layer C, which may not be the measured centre, were 2.01 eV too high (62%). Against 46 measured levels of main-group defects in bulk crystals, placed in the middle of such stacks' channels, HSE06 gave a value for 43, and was 0.13 eV off on average (7% of the gap). That missed our marks, but beat predicting no change between like cases. Against 24 measured levels of transition metals placed likewise, HSE06 was 0.18 eV off on average (13% of the gap). That passed our check. Against 9 measured levels in insulators, which are less surely assigned, HSE06 gave a value for 7, and was 0.54 eV off on average (8% of the insulator's calculated gap), mostly too low. That missed our marks, but beat predicting no change between like cases. Against 36 measured valence offsets at insulators, HSE06 was 0.73 eV off on average (36% of their size), mostly too low. That missed our marks, but beat predicting no change between like cases. HSE06's isotropic hyperfine couplings were a median of 22% from 9 measured ones. That missed our marks, but beat predicting no change between like cases. For SiO₂ on strained Si₀.₅Ge₀.₅(001), the HSE06 barrier for electrons from Si₀.₅Ge₀.₅ into amorphous SiO₂, as a mean over its interfaces, is 0.70 eV (23%) under one laboratory's measurement. On SiO₂ on strained Si₀.₅Ge₀.₅(001): The disorder of so small a cell leaves a built-in field of about 0.5 V/nm in the film, in HSE06, which shifts its levels with depth."], "members": [{"member": "a dangling bond on Si, backed by one Ge, one O and one Si, at H111, 0.7 Å into the Si₀.₅Ge₀.₅ from interface 2, strained Si₀.₅Ge₀.₅(001) under SiO₂", "note": "The stack was built round an H atom at this site, so a larger passivant may have less room than one that was there as the insulator grew.", "HSE06": -1.54, "HISS": -1.73, "r²SCAN": -1.66}, {"member": "a dangling bond on Si, backed by three O, at H113, 3.2 Å into the amorphous SiO₂ from interface 2, strained Si₀.₅Ge₀.₅(001) under SiO₂", "note": "The stack was built round an H atom at this site, so a larger passivant may have less room than one that was there as the insulator grew.", "HSE06": -3.5, "HISS": -3.74, "r²SCAN": -3.46}, {"member": "a dangling bond on Si, backed by two Si and one Ge (a centre of the Pb family), at H106, 0.9 Å into the Si₀.₅Ge₀.₅ from interface 1, strained Si₀.₅Ge₀.₅(001) under SiO₂", "note": "At mid-gap HSE06 has the charge −1 when bare, and 0 with the passivant. The stack was built round an H atom at this site, so a larger passivant may have less room than one that was there as the insulator grew.", "HSE06": -2.14, "HISS": -2.44, "r²SCAN": -2.11}, {"member": "a dangling bond on Si, backed by two Si and one Ge, at H110, 0.8 Å into the Si₀.₅Ge₀.₅ from interface 2, strained Si₀.₅Ge₀.₅(001) under SiO₂", "note": "The stack was built round an H atom at this site, so a larger passivant may have less room than one that was there as the insulator grew.", "HSE06": -1.95, "HISS": -2.17, "r²SCAN": -2.0}], "agreement": {"margin": 0.05, "all methods": {"on_each_member's_sign": {"agree": 4, "disagree": 0}, "on_each_pair's_order": {"agree": 6, "disagree": 0}}, "HISS against HSE06": {"on_each_member's_sign": {"agree": 4, "disagree": 0}, "on_each_pair's_order": {"agree": 6, "disagree": 0}, "mean_difference": -0.237, "mean_absolute_difference_as_percent_of_the_mean_size": 10.4, "mean_absolute_difference_in_changes_between_members_as_percent_of_their_mean_size": 5.8}, "r²SCAN against HSE06": {"on_each_member's_sign": {"agree": 4, "disagree": 0}, "on_each_pair's_order": {"agree": 6, "disagree": 0}, "mean_difference": -0.025, "mean_absolute_difference_as_percent_of_the_mean_size": 2.6, "mean_absolute_difference_in_changes_between_members_as_percent_of_their_mean_size": 9.2}}}]}